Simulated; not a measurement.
{"material": "amorphous Ge₁₅Se₆₅Te₂₀", "family": "selector and phase-change alloys", "design": {"base": "Se", "second": "Ge", "second_percent": 15, "third": "Te", "third_percent": 20, "fourth": null, "fourth_percent": 0}, "nominal_atomic_percent": {"Ge": 15.0, "Se": 65.0, "Te": 20.0}, "method": "One cell of this glass, which learned potentials quenched from the melt and DFT then relaxed. One cell's values scatter about the glass's. The melts were cooled under a load, which was chosen to bring six trial glasses near their measured densities. So fast a quench leaves more disorder than a real glass has, and the composition may really crystallise or unmix. VASP then calculated the cells in r²SCAN+rVV10 at one k-point, without spin. A cell counts as relaxed if no force is over 0.15 eV/Å. A learned potential proposes how the ions follow a strain or a field, and directions in which it slides are pinned. That can leave one cell's modulus a fifth too high. The moduli are Voigt's averages, an upper bound. Neighbours are counted within 0.4 Å of the sum of their covalent radii but not across four-membered rings, and their means are over the atoms. The mean bond length averages each kind of bond's median. The formation energy is from the elements' crystals and molecules, whose runs had their own cutoff and k-meshes, with no correction. The electrons' responses are plain r²SCAN's. The spectrum is of independent electrons on a finer mesh, with the empty bands raised by HSE06's shift. Tauc's line is fitted where α is 100,000 to 400,000 per cm. The index is at 1550 nm, from that spectrum alone. The index leaves out the defects' absorption, below the Tauc gap or under 0.25 eV in r²SCAN. A nearly gapless cell's index can be a fifth from the others'.", "check_against_measurements": {"summary": "Against measurements on chalcogenide films and glasses, this method's mean error, and its root-mean-square error in a change, were: density 3% low and 4% (32 cases, and 1 with no value); Young's modulus 14% low and 20% (32 cases); index 7% high and 11% (18 cases); dielectric constant κ 4% high and 24% (8 cases, and 2 with no value); Tauc gap 22% low and 29% (27 cases). Over amorphous materials of all sorts, they were 1% high and 2% for 50 bond lengths, and 1% high and 13% for 53 coordination numbers. Between like materials the Tauc gap did no better than predicting no change. There were too few cases to judge dielectric constant κ. No formation energy or thermal conductivity was compared.", "properties": {"density": {"bar": "met", "least_change_taken_as_resolved": "10%"}, "Young's modulus": {"bar": "missed, with an error in a change of 20%, against a bar of 13% and 44% for predicting no change", "least_change_taken_as_resolved": "22%"}, "refractive index": {"bar": "missed, with an error in a change of 11%, against a bar of 3.5% and 22% for predicting no change", "least_change_taken_as_resolved": "13%"}, "mean bond length": {"bar": "missed, with an error in a change of 2.7% among films, against a bar of 2% and 22% for predicting no change", "least_change_taken_as_resolved": "4%"}, "mean coordination number": {"bar": "missed, with an error in a change of 13% (15% among films), against a bar of 10% and 69% for predicting no change", "least_change_taken_as_resolved": "17%"}}, "failed": {"Tauc gap, between like materials": "an error in a change of 29%, against a bar of 9% and 24% for predicting no change"}}, "atoms_in_the_cell": {"Ge": 15, "Se": 65, "Te": 20}, "density_g_per_cm3": 4.646, "youngs_modulus_gpa": 19.722, "mean_coordination": 2.38, "mean_bond_length_angstrom": 2.468, "formation_energy_ev_per_atom": -0.052, "bulk_modulus_gpa": 14.508, "shear_modulus_gpa": 7.743, "failures": [], "structure_from_the_learned_potential": {"cubic_cell_side_angstrom": 14.603, "positions_angstrom": {"Ge": [[0.833, 7.027, 0.907], [0.063, 2.508, 9.815], [7.851, 1.99, 12.858], [0.14, 8.221, 7.317], [5.869, 9.785, 9.061], [8.979, 8.342, 12.77], [5.738, 1.34, 1.341], [2.701, 6.279, 6.313], [2.866, 0.541, 9.098], [7.117, 9.549, 0.298], [6.493, 12.386, 2.315], [3.275, 9.94, 6.302], [7.6, 7.488, 7.82], [9.263, 14.36, 10.733], [8.617, 11.388, 10.82]], "Se": [[3.797, 5.895, 12.643], [6.621, 8.121, 13.069], [11.145, 14.099, 5.062], [3.249, 3.62, 4.175], [0.968, 14.507, 7.853], [10.822, 8.511, 6.243], [13.919, 0.272, 9.506], [7.551, 9.85, 7.38], [3.713, 10.599, 8.532], [7.808, 3.157, 7.615], [3.008, 0.139, 14.12], [12.284, 3.953, 0.957], [9.463, 9.782, 0.005], [9.701, 9.31, 10.714], [2.385, 7.838, 2.554], [9.704, 1.267, 2.329], [9.667, 6.507, 8.559], [1.701, 4.781, 12.931], [7.149, 0.276, 14.373], [1.845, 6.972, 8.389], [7.67, 6.431, 1.515], [6.874, 6.254, 5.86], [7.019, 4.151, 13.359], [7.302, 1.156, 10.694], [7.608, 14.575, 5.833], [1.32, 7.945, 13.353], [12.906, 4.662, 3.095], [13.029, 8.663, 8.909], [3.748, 4.151, 6.418], [11.913, 10.647, 6.197], [1.589, 0.284, 3.883], [5.107, 14.215, 2.857], [5.345, 4.457, 11.679], [1.151, 4.672, 0.609], [0.52, 1.453, 2.113], [11.038, 1.286, 10.806], [4.309, 0.73, 7.234], [12.412, 0.199, 14.246], [3.797, 11.604, 4.673], [0.088, 11.197, 11.265], [9.307, 12.763, 8.968], [0.261, 13.047, 4.272], [4.552, 14.314, 12.343], [4.283, 7.926, 5.541], [8.808, 12.644, 2.164], [0.918, 10.182, 6.233], [10.269, 2.256, 12.925], [10.013, 6.21, 12.843], [0.943, 5.906, 4.713], [6.035, 10.928, 4.164], [9.264, 12.843, 12.572], [13.46, 3.474, 11.603], [13.215, 13.532, 5.971], [13.605, 6.89, 5.719], [3.195, 13.405, 10.678], [11.995, 11.46, 2.396], [2.41, 2.592, 10.214], [6.772, 2.947, 2.785], [6.262, 11.251, 10.891], [3.779, 2.204, 0.294], [6.632, 8.395, 2.369], [5.824, 11.517, 0.165], [5.92, 7.447, 9.509], [3.661, 9.343, 1.182], [14.437, 3.924, 7.922]], "Te": [[8.786, 4.663, 5.394], [12.355, 0.757, 2.191], [14.118, 12.99, 0.171], [1.746, 10.264, 14.38], [8.759, 4.422, 9.657], [9.777, 6.184, 3.006], [9.578, 1.298, 6.89], [13.105, 10.934, 13.278], [12.132, 3.391, 6.896], [13.46, 2.52, 4.547], [12.961, 7.65, 1.53], [13.249, 5.801, 10.4], [10.088, 11.6, 4.433], [9.103, 8.765, 4.309], [13.123, 11.196, 9.302], [13.627, 9.784, 3.189], [4.995, 4.793, 2.71], [6.289, 13.724, 7.806], [12.483, 7.05, 12.71], [9.712, 3.545, 1.17]]}}, "structure_relaxed_by_dft": {"cubic_cell_side_angstrom": 14.638, "positions_angstrom": {"Ge": [[0.81, 6.995, 0.952], [0.064, 2.589, 9.766], [7.817, 1.984, 12.828], [0.129, 8.248, 7.359], [5.919, 9.8, 9.066], [8.995, 8.382, 12.786], [5.741, 1.402, 1.317], [2.69, 6.301, 6.326], [2.915, 0.657, 9.09], [7.16, 9.651, 0.31], [6.501, 12.459, 2.378], [3.264, 9.955, 6.293], [7.668, 7.49, 7.857], [9.261, 14.402, 10.733], [8.646, 11.406, 10.851]], "Se": [[3.701, 5.77, 12.696], [6.631, 8.203, 13.137], [11.32, 14.112, 5.112], [3.25, 3.661, 4.154], [1.036, 0.011, 7.803], [10.819, 8.481, 6.25], [14.041, 0.326, 9.483], [7.63, 9.87, 7.424], [3.774, 10.648, 8.497], [7.893, 3.114, 7.636], [3.053, 0.202, 14.166], [12.208, 3.993, 1.036], [9.502, 9.873, 14.588], [9.729, 9.325, 10.725], [2.372, 7.808, 2.596], [9.628, 1.099, 2.095], [9.726, 6.478, 8.591], [1.646, 4.61, 13.08], [7.116, 0.287, 14.366], [1.854, 7.007, 8.416], [7.758, 6.522, 1.501], [6.906, 6.231, 5.933], [6.998, 4.154, 13.347], [7.251, 1.134, 10.675], [7.685, 14.587, 5.902], [1.267, 7.934, 13.432], [12.957, 4.521, 3.205], [12.985, 8.662, 8.904], [3.784, 4.186, 6.396], [11.896, 10.618, 6.217], [1.698, 0.239, 4.013], [5.13, 14.32, 2.865], [5.271, 4.373, 11.709], [1.112, 4.618, 0.734], [0.636, 1.477, 2.356], [10.986, 1.383, 10.768], [4.423, 0.848, 7.261], [12.415, 0.155, 14.013], [3.748, 11.625, 4.643], [0.078, 11.177, 11.224], [9.329, 12.768, 8.988], [0.345, 13.013, 4.308], [4.558, 14.332, 12.385], [4.268, 7.942, 5.528], [8.82, 12.672, 2.177], [0.899, 10.224, 6.296], [10.242, 2.251, 12.886], [9.997, 6.237, 12.903], [0.94, 5.922, 4.723], [6.049, 11.075, 4.291], [9.298, 12.892, 12.586], [13.457, 3.49, 11.58], [13.356, 13.405, 6.04], [13.654, 6.936, 5.726], [3.22, 13.527, 10.641], [12.17, 11.583, 2.348], [2.417, 2.706, 10.203], [6.781, 2.993, 2.792], [6.279, 11.293, 10.894], [3.801, 2.293, 0.251], [6.686, 8.456, 2.371], [5.818, 11.593, 0.233], [5.981, 7.461, 9.55], [3.694, 9.244, 1.192], [14.421, 4.008, 7.893]], "Te": [[8.841, 4.685, 5.466], [12.032, 0.617, 1.915], [14.126, 13.021, 0.013], [1.744, 10.215, 14.515], [8.676, 4.467, 9.696], [9.799, 6.315, 3.105], [9.685, 1.252, 7.009], [13.21, 10.847, 13.278], [12.143, 3.299, 6.9], [13.579, 2.365, 4.515], [12.997, 7.647, 1.651], [13.272, 5.839, 10.466], [10.194, 11.709, 4.45], [9.072, 8.821, 4.315], [13.114, 11.181, 9.283], [13.714, 9.861, 3.175], [5.016, 4.842, 2.725], [6.296, 13.767, 7.838], [12.478, 6.984, 12.824], [9.675, 3.711, 1.297]]}}, "run_times": ["melt and quench on a learned NEP in LAMMPS, and an anneal on PET-MAD-S 1.6, 6 runs (100 atoms): 662 to 732 s each on 4 vCPUs (Intel Xeon).", "r²SCAN+rVV10 relaxation in VASP, 6 runs (100 atoms): 533 to 3,317 s each on 16 vCPUs (AMD EPYC, Intel Xeon).", "r²SCAN response to a field in VASP, 3 runs (100 atoms): 2,607 to 4,028 s each on 16 vCPUs (AMD EPYC).", "r²SCAN+rVV10 force constants in VASP, 3 runs (100 atoms): 510 to 1,191 s each on 16 vCPUs (AMD EPYC, Intel Xeon).", "r²SCAN+rVV10 elastic constants in VASP, 6 runs (100 atoms): 918 to 3,190 s each on 16 vCPUs (AMD EPYC, Intel Xeon).", "HSE06 levels in VASP, 4 runs (100 atoms): 208 to 377 s each on 16 vCPUs (AMD EPYC).", "r²SCAN optical spectrum in VASP, 4 runs (100 atoms): 677 to 1,056 s each on 16 vCPUs (AMD EPYC).", "r²SCAN response to a field in VASP, with no result: 147 s on 16 vCPUs (AMD EPYC)."]}